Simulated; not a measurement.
{"formula": "Tm2ZnS4", "space_group": "Pnma", "property": "the band gap in LAK, TASK, mTASK or HLE17, semilocal stand-ins for a hybrid", "method": {"name": "a meta-GGA made for gaps, starting from the crystal as relaxed in r²SCAN", "program": "VASP 6.6.1", "settings": {"functional": "TASK"}, "run_in": "TASK", "in_general": "Each meta-GGA is self-consistent on the ground state's structure and magnetic order, without spin–orbit coupling. Against measured gaps, our mean signed errors for s–p semiconductors and for insulators over 4.5 eV were: TASK +0.1 and −0.5 eV, mTASK +0.4 and +0.5, LAK −0.2 and −2.4, HLE17 −0.3 and −1.7, and r²SCAN −0.6 and −2.5. All were low for oxides with empty d shells, and TASK averaged −0.7 in oxides and fluorides. VASP gives the levels, and our own scripts find the band edges. Any check in GPAW calls Libxc through a wrapper of our own for LAK and HLE17, and makes some of its PAW files afresh.", "caveats": ["Our PAW files hold the 4f electrons of Tm in the core, as those of a trivalent ion, so its 4f moments and levels are left out unless a method treats that shell by name."]}, "structure": {"cell": {"a": 13.311, "b": 7.748, "c": 6.253}, "sites": [["Tm", "4a", 0, 0, 0], ["Tm", "4c", 0.2345, 0.25, 0.4962], ["Zn", "4c", 0.4084, 0.25, 0.912], ["S", "4c", 0.0707, 0.25, 0.7442], ["S", "4c", 0.4099, 0.25, 0.2761], ["S", "8d", 0.1681, 0.5121, 0.2436]], "relaxed_in": "r²SCAN", "starting_structure": "a measured one from the Crystallography Open Database"}, "values": {"band_gap_in_TASK_in_eV": 3.69, "excess_of_the_least_direct_gap_over_the_band_gap_in_TASK_in_eV": 0}, "notes_on_the_results": {"notes": ["Band gap in TASK, by VASP, on the structure that r²SCAN gave: 3.69 eV, direct, at Γ.", "Band gap in r²SCAN itself, by our DFT code in the ground state: 2.78 eV, direct, at Γ."]}, "run_times": {"this_calculation": ["VASP, TASK ground state and band-edge search (28 atoms, 18 k-points): 20 min on 16 vCPUs (AMD EPYC)."]}}